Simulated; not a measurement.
{"formula": "Nb6RuIr", "space_group": "Pm-3", "property": "plasma frequency and Fermi velocity", "method": {"name": "r²SCAN", "program": "The DFT code and BoltzTraP2 26.3.1", "known_error": "In our tests on 28 metals, its plasma frequencies missed the measured ones by 13% in the median and were mostly too high, most of all in the magnets Fe and FeSn, at 1.7 and 2.6 times the measured."}, "notes": ["BoltzTraP2 interpolated the bands from 238 irreducible k-points. The sums over the Fermi surface are at 300 K, without spin–orbit coupling. The plasma frequency is Drude's, unscreened. All electrons are taken to have one mean free path λ, which isn't calculated. Correlations that make electrons heavier are left out."], "values": {"plasma_frequency_eV": 4.71, "rms_fermi_velocity_1e5_m_per_s": 5.36, "resistivity_times_mean_free_path_1e-16_ohm_m2": 12.5}, "structure": {"cell": {"a": 5.146}, "sites": [["Nb", "6f", 0.2493, 0, 0.5], ["Ru", "1a", 0, 0, 0], ["Ir", "1b", 0.5, 0.5, 0.5]], "relaxed_in": "r²SCAN", "starting_structure": "a calculated one from the Open Quantum Materials Database"}, "ground_state": {"method": "r²SCAN", "program": "dft", "energy_above_hull_meV_per_atom": 0, "magnetic_order": "none"}, "notes_on_the_results": {"notes": ["On their own k-mesh, these sums have 0.50 states per eV and atom at the Fermi level."]}, "run_times": {"this_property": ["r²SCAN single point with band energies, 2 runs (8 atoms, 432 k-points): 12 s (bands at 45 k-points) and 14 s (bands at 90 k-points) on 4 vCPUs (AMD EPYC).", "r²SCAN single point with band energies, 3 runs (8 atoms, 432 k-points): from 9 s (bands at 238 k-points) to 15 s (bands at 320 k-points) on 16 vCPUs (AMD EPYC), summing to 37 s.", "BoltzTraP2, band interpolation and Boltzmann transport, 3 runs (8 atoms, 6 bands): from 6 s (45 irreducible k-points) to 8 s (238 irreducible k-points) on 4 vCPUs (AMD EPYC), summing to 20 s.", "Together these used 13 vCPU-minutes."]}}